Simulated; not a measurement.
{"formula": "RbSnBr2Cl", "space_group": "I4/mcm", "property": "Mössbauer parameters", "of": {"nucleus": "119Sn"}, "method": {"name": "r²SCAN+rVV10", "program": "dft", "known_error": "In our tests its isomer shifts missed 27 measured ones by 0.12 mm/s on average, and its splittings were typically a quarter off, and too large for tin(II)."}, "notes": ["The parameters are for atoms at rest. Velocities are for the γ ray of 23.87 keV. The splitting has the sign of eQVzz, for the excited level's tabulated quadrupole moment Q of −132 mb (Stone, IAEA, INDC(NDS)-0833, 2021).", "The isomer shift is against CaSnO₃ or SnO₂, from the density at the nucleus by a straight line that is fitted to the measured shifts of 27 sites. How well it ranks similar crystals hasn't been tested.", "Spin–orbit coupling is left out, which can move the gradients at and beside Sn. In our tests it moved some heavy elements' by next to nothing, and Bi's in Bi₂Se₃ by over half.", "The remaining notes are on the crystal's structure and ground state.", "The gap of a halide in r²SCAN+rVV10 is typically 25 to 35% too narrow, by our tests.", "With spin–orbit coupling a gap in r²SCAN+rVV10 is usually too narrow, so it needn't be nearer the real one than the gap without."], "values": {"sites": {"Sn": {"isomer_shift_mm_per_s": 4.14, "quadrupole_splitting_mm_per_s": -0.1, "Vzz_1e21_V_per_m2": 1.22, "asymmetry": 0, "Vzz_axis": "along c (towards a neighbouring Cl)"}}}, "structure": {"cell": {"a": 8, "c": 11.123}, "sites": [["Rb", "4b", 0, 0.5, 0.25], ["Sn", "4c", 0, 0, 0], ["Br", "8h", 0.1866, 0.6866, 0], ["Cl", "4a", 0, 0, 0.25]], "relaxed_in": "r²SCAN+rVV10", "starting_structure": "a calculated one, made by putting other elements into a structure from the Materials Project or the Crystallography Open Database and relaxing it with the learned potential PET-OMat"}, "ground_state": {"method": "r²SCAN+rVV10", "program": "dft", "energy_above_hull_meV_per_atom": 57, "magnetic_order": "none"}, "notes_on_the_results": {"notes": ["By Löwdin's projections, Sn's valence shell holds 1.92 s and 1.48 p electrons, of which the p orbital along the axis of Vzz holds 0.47 electrons, and the two across it 0.50 each on average. These counts move charge from anions to cations, so they compare only between sites with like neighbours, and to about 0.03 electron. In our tests an imbalance of under 0.2 electron followed the gradient poorly. In a few test crystals an s electron was worth about +3.6 mm/s of shift, and a p electron −0.4."]}, "run_times": {"this_property": ["r²SCAN+rVV10 single point with electric field gradients (10 atoms, 5×5×5 k-mesh): 23 s on 4 vCPUs (Intel Xeon).", "r²SCAN+rVV10 single point (10 atoms, 5×5×5 k-mesh): 30 s on 4 vCPUs (Intel Xeon).", "Together these used 3.5 vCPU-minutes."]}}